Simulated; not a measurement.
{"formula": "Cs3PaCl8", "space_group": "I-42m", "property": "effective masses", "method": {"name": "r²SCAN+rVV10 without spin–orbit coupling or phonons, as the bare bands' conductivity masses, averaged over each edge's carriers at 300 K", "program": "The DFT code and BoltzTraP2 26.3.1"}, "notes": ["A carrier's mass is the harmonic mean over directions.", "The distance to the next band is the least at one k-point, among the states within 0.1 eV of the edge.", "A density-of-states mass gives the effective density of states at 300 K, and can lie under the conductivity mass where a band isn't parabolic.", "Values are capped at 50 mₑ. A heavier mass is only rough, and the interpolation's noise can make it far too light.", "In reality an actinide's 5f bands are much changed by spin–orbit coupling and by correlation, which are left out, so the figures for any edge that is made of them are only a rough guide.", "Coordinates of k are in the reciprocal axes of the conventional cell.", "The remaining notes are on the crystal's structure and ground state.", "Few compounds of Pa have been made, so a missing competing phase is likelier than usual.", "Where empty 5f levels set the gap, that in r²SCAN+rVV10 can be far narrower than a hybrid functional's, and we haven't tested it against measurement.", "With spin–orbit coupling a gap in r²SCAN+rVV10 is usually too narrow, so it needn't be nearer the real one than the gap without."], "caution": "Some of these results are doubtful; see the notes after them.", "structure": {"cell": {"a": 8.49, "c": 11.507}, "sites": [["Cs", "2a", 0, 0, 0], ["Cs", "4d", 0, 0.5, 0.25], ["Pa", "2b", 0, 0, 0.5], ["Cl", "8i", 0.131, 0.131, 0.3054], ["Cl", "8i", 0.2131, 0.2131, 0.5645]], "relaxed_in": "r²SCAN+rVV10", "starting_structure": "a calculated one from the Alexandria database"}, "values": {"electron_mass_mₑ": "over 50", "electron_masses_by_direction_mₑ": {"in the ab plane": "over 50", "along c": "over 50"}, "electron_density_of_states_mass_mₑ": 20, "effective_density_of_conduction_states_at_300_K_per_cm3": 2.2e+21, "conduction_bottom_at": "Γ", "distance_to_the_next_conduction_band_eV": 0.05, "hole_mass_mₑ": 9.7, "hole_masses_by_direction_mₑ": {"in the ab plane": 11, "along c": 7.8}, "hole_density_of_states_mass_mₑ": 19, "effective_density_of_valence_states_at_300_K_per_cm3": 2e+21, "valence_top_at": "zone-boundary point k = (0.5, 0, 0.5)", "distance_to_the_next_valence_band_eV": 0.0}, "ground_state": {"method": "r²SCAN+rVV10", "program": "dft", "energy_above_hull_meV_per_atom": 58, "magnetic_order": "none"}, "notes_on_the_results": {"notes": ["Electrons, whose edge lies at Γ: 110 mₑ in the ab plane and 170 along c, with a harmonic mean of 120. Their density-of-states mass, with all bands and valleys, is 19.7 mₑ. At the edge's own wavevector, the next band lies 0.12 eV higher. Among the states within 0.1 eV of the edge, that vertical distance falls to about 0.05 eV.", "The valence band comes within 0.02 eV of its top at Γ too.", "With spin–orbit coupling the conduction bottom is at a point near k = (0.33, 0, 0), so the electrons' masses may differ from these."], "on_the_method": {"known_error": "We have no test on bands as narrow as its electrons' and holes', whose masses depend strongly on the functional, and whose real carriers often hop as small polarons."}}, "run_times": {"this_property": ["r²SCAN+rVV10 single point with band energies (12 atoms, 3×3×3 k-mesh, bands at 18 k-points): 17 s on 4 vCPUs (Intel Xeon).", "r²SCAN+rVV10 single point with band energies, 4 runs (12 atoms, 3×3×3 k-mesh): from 8 s (bands at 49 k-points) to 50 s (bands at 320 k-points) on 16 vCPUs (Intel Xeon), summing to 2.0 min.", "BoltzTraP2, band interpolation and Boltzmann transport (12 atoms, 10 bands, 150 irreducible k-points): 5 s on 4 vCPUs (AMD EPYC).", "Together these used 34 vCPU-minutes."]}}